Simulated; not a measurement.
{"film": "amorphous In–Ga–Zn oxide (In:Ga:Zn = 3:1:1)", "defect": "one H in an oxygen vacancy", "method": "Plane-wave PAW DFT in VASP 6.6.1, with the potentials In_d, Ga_d_GW, Zn, O and H, at 450 eV, in a periodic amorphous cell of about 72 metal atoms, made self-consistent at the one k-point (¼, ¼, ¼). Each run begins with a rough one in PBEsol, which in a charged cell gives a BRMIX warning, as it starts from neutral atoms. Every run is a single point at a structure that r²SCAN relaxed in our DFT code, in a cell that a learned potential had quenched. A defect's structure is a minimum from a search about one site. It needn't be the lowest there, nor its charge the stable one. The cell has one defect for about 100 O, and a uniform background cancels any charge. Its O are matched to the perfect film's by the least movement, which also names any vacant site, and a distance from the defect is from the nearest of that site and its H. r²SCAN and LAK are meta-GGAs, and HSE06 is a screened hybrid. A hyperfine coupling, as ESR or ENDOR sees it, is between the cell's one unpaired electron and a nucleus, with the atoms at rest, scalar relativity and no spin–orbit coupling. It has an isotropic (Fermi contact) part and a dipolar one, and its principal values include both. The core's polarisation is included for O, and left out for the metals. The nuclear g-factors are 5.586 for ¹H, −0.758 for ¹⁷O, 1.231 for ¹¹⁵In, 1.344 for ⁶⁹Ga and 0.350 for ⁶⁷Zn, from PySCF's table. An atom's spin is that within its own sphere, so the atoms' spins add up to less than one, and H's small sphere holds only about 37% of a neutral H atom's. The spread is the share of the atoms over which the spin lies, by the participation ratio of their spins' sizes. The pattern's standard deviation is that in field of all the ESR lines together, resolved splittings included, from the couplings of all the cell's In, Ga and H, taken as those isotopes, over all directions, at a g of 2 and in a much greater field. It isn't one line's width, and where one nucleus gives most of it, ESR may see separate lines. In, Ga and Zn count as bonded to O within 2.65, 2.35 and 2.5 Å, and to H within 2.45, 2.2 and 2.25, and H to O within 1.3.", "film's_making": "The film is modelled by 8 cubic, periodic and stoichiometric cells of 168 atoms, with no surface and no hydrogen of their own. A learned potential cooled each from a melt, at 10 K/ps from 1,900 to 700 K, at no pressure. r²SCAN relaxed the cells to zero pressure, though a cube keeps a shear stress of about 1 GPa, and aged them: it put a vacancy (neutral, and +2) or a proton at each O, or a hydride beside each metal atom, relaxed, undid that and relaxed again, and kept any form that was over 0.04 eV lower with no O–O or metal–metal bond. A wider search can still find lower ones. A sputtered or ALD film isn't made so, and its structure may differ.", "known_errors": "Such a form is almost never the stable one, and many sites have none. Of about 2,100, 99% lay over the mean of the two neighbouring charges in HSE06, and a neutral H atom by 1.7 to 3.2 eV. In eight small radicals in r²SCAN, each element's largest principal values were on average within 3% of those of PySCF with all electrons. In another, whose spin lies in a p orbital of O, r²SCAN's isotropic part there was 50% too large, and HSE06's 4%. At a Zn with spin in its d shell, the core's term that is left out can exceed the isotropic coupling. In six defects' cells in r²SCAN, four k-points moved the largest isotropic coupling by at most 3%, though in three the gap closed, so a larger cell, which wasn't tried, might not hold the electron so. LAK's and HSE06's values are at r²SCAN's structure, and would differ at their own. No second code has repeated a film.", "lab_check": "Against the largest principal values at ten nuclei, of interstitial Zn in ZnSe, H in CaF₂, muonium in MgO and the radicals ZnH, GaO and InO, HSE06's median miss was 5%, with eight within 30%, which passes our bars of 15% and three quarters. r²SCAN's was 5%, and LAK's 6%. But the only Ga and In among them, in GaO and InO, were 46 and 68% too small in HSE06, 30 and 44% in r²SCAN, and 10 and 12% in LAK. We found no measured coupling of a vacancy, or in a film.", "series": "Hyperfine couplings: single H atoms in oxygen vacancies in amorphous In–Ga–Zn oxide (In:Ga:Zn = 3:1:1)", "cell": {"name": "cell 7, site 115", "atoms_with_no_defect": "In42 Ga14 Zn14 O98", "side_Å": 12.91, "film's_density_g/cm³": 6.27}, "charge": "0", "hydrogen_is": "H on metal", "metals_about_the_vacant_site_in_the_perfect_film": "In2GaZn", "atoms_within_4_Å_of_the_defect_or_described_below,_by_their_numbers_in_this_cell,_xyz_in_Å": "the vacant site: 1.96 -0.55 2.07; H 167: 0.00 0.00 0.00; Ga 47: 1.12 -1.93 1.86; Zn 64: 0.53 1.16 1.08; In 40: -0.14 -1.97 -0.84; In 8: 2.95 0.73 3.52; In 39: 3.44 -0.59 0.33; In 21: 0.75 1.16 -1.92; O 131: -1.30 1.46 -1.41; O 152: 1.95 -2.00 0.13; O 77: 2.21 1.07 -0.24; O 76: -0.62 0.32 2.50; O 116: 1.46 -0.21 4.59; O 139: 4.39 0.41 1.92; O 151: -0.57 -2.28 1.19; O 129: 1.99 2.09 2.25; O 157: 0.56 -0.91 -2.43; O 82: -2.08 -1.64 -1.54; O 91: 1.52 -3.52 2.69; O 96: -2.93 0.39 1.00; Ga 50: -0.33 -0.11 4.25; O 95: 4.09 -0.79 4.46; O 154: 4.31 -2.71 1.57; O 108: -0.63 2.85 1.51; In 19: -3.04 0.34 -1.28; In 9: -2.17 -1.33 2.13; Ga 46: -2.09 1.73 2.05; In 1: 5.40 -1.34 2.99; O 159: -0.95 -1.88 4.06; O 97: 0.53 3.38 -1.69; In 25: 3.24 2.75 0.51; Ga 45: -1.31 3.27 -1.62; In 28: 5.79 -3.28 0.16", "about_this_form": ["This form is a minimum in r²SCAN, but not in HSE06. Relaxing it in HSE06 in our DFT code led to another structure, with a move of 0.6 Å. All values here, HSE06's included, are at r²SCAN's structure.", "A wider search in r²SCAN has since found a lower form at this site and charge.", "In r²SCAN this form's highest filled level lies over the conduction edge or within 0.3 eV of it, so in a larger cell the band may take its electrons."], "electrons": "one more than O²⁻, OH⁻, H⁻ and H₂ need", "spin's_spread": {"r²SCAN": 0.034, "LAK": 0.032, "HSE06": 0.03}, "atom_with_the_most_spin_in_its_sphere": {"r²SCAN": "Ga 47", "LAK": "Ga 47", "HSE06": "Ga 47"}, "nuclei,_which_are_any_H_and_the_atoms_with_the_most_spin_or_contact_density": [{"nucleus": "¹H of atom 167", "neighbours_(and_how_many_O_each_metal_has)": "Zn at 1.66 Å (4 O), In at 2.15 Å (5 O), In at 2.36 Å (5 O); nearest O at 2.42 and 2.47 Å", "spin_in_s,_p_and_d": {"r²SCAN": "0.016 0.000 0.000", "LAK": "0.012 0.000 0.000", "HSE06": "0.012 0.000 0.000"}, "isotropic_coupling_MHz": {"r²SCAN": 60.3, "LAK": 47.0, "HSE06": 47.4}, "principal_values_MHz": {"r²SCAN": [58.8, 59.2, 63.0], "LAK": [45.4, 45.7, 49.9], "HSE06": [45.7, 46.0, 50.5]}}, {"nucleus": "⁶⁹Ga of atom 47", "neighbours": "O at 1.84, 1.85 and 1.92 Å; nearest metal In at 2.98 Å", "from_the_defect_Å": 1.63, "in_the_perfect_film": "O at 1.80, 1.82, 1.82 and 1.92 Å; nearest metal In at 2.95 Å", "moved_from_there_Å": 0.25, "spin_in_s,_p_and_d": {"r²SCAN": "0.128 0.115 0.001", "LAK": "0.134 0.117 -0.001", "HSE06": "0.131 0.115 0.004"}, "isotropic_coupling_MHz": {"r²SCAN": 2487, "LAK": 2648, "HSE06": 2527}, "principal_values_MHz": {"r²SCAN": [2415, 2418, 2629], "LAK": [2569, 2572, 2802], "HSE06": [2452, 2455, 2673]}}, {"nucleus": "¹⁷O of atom 152", "neighbours_(and_how_many_O_each_metal_has)": "Ga at 1.92 Å (3 O), Zn at 1.96 Å (4 O), In at 2.06 Å (5 O), In at 2.31 Å (5 O)", "from_the_defect_Å": 2.42, "in_the_perfect_film": "Ga at 1.92 Å (4 O), Zn at 1.92 Å (4 O), In at 2.12 Å (6 O), In at 2.31 Å (5 O)", "moved_from_there_Å": 0.24, "spin_in_s,_p_and_d": {"r²SCAN": "0.007 0.068 0.000", "LAK": "0.007 0.071 0.000", "HSE06": "0.008 0.068 0.000"}, "isotropic_coupling_MHz": {"r²SCAN": -63.2, "LAK": -66.7, "HSE06": -66.5}, "principal_values_MHz": {"r²SCAN": [-49.4, -49.4, -90.9], "LAK": [-53.0, -53.5, -93.5], "HSE06": [-52.3, -52.4, -94.7]}}, {"nucleus": "¹⁷O of atom 91", "neighbours_(and_how_many_O_each_metal_has)": "Ga at 1.84 Å (3 O), In at 2.10 Å (6 O), In at 2.17 Å (5 O)", "from_the_defect_Å": 3.07, "in_the_perfect_film": "Ga at 1.82 Å (4 O), In at 2.11 Å (6 O), In at 2.19 Å (5 O)", "moved_from_there_Å": 0.13, "spin_in_s,_p_and_d": {"r²SCAN": "0.005 0.048 0.000", "LAK": "0.005 0.054 0.000", "HSE06": "0.005 0.047 0.000"}, "isotropic_coupling_MHz": {"r²SCAN": -42.5, "LAK": -43.6, "HSE06": -42.5}, "principal_values_MHz": {"r²SCAN": [-32.5, -32.6, -62.2], "LAK": [-33.3, -33.5, -64.0], "HSE06": [-32.5, -32.8, -62.1]}}, {"nucleus": "¹¹⁵In of atom 8", "neighbours": "O at 2.06, 2.09, 2.10, 2.12 and 2.18 Å; nearest metal In at 3.19 Å", "from_the_defect_Å": 2.17, "in_the_perfect_film": "O at 2.10, 2.12, 2.12, 2.14, 2.14 and 2.26 Å; nearest metal Zn at 3.17 Å", "moved_from_there_Å": 0.04, "spin_in_s,_p_and_d": {"r²SCAN": "0.002 0.001 0.004", "LAK": "0.001 0.000 0.004", "HSE06": "0.003 0.002 0.004"}, "isotropic_coupling_MHz": {"r²SCAN": 77.8, "LAK": 36.4, "HSE06": 83.6}, "principal_values_MHz": {"r²SCAN": [71.2, 73.2, 89.1], "LAK": [29.3, 31.8, 48.2], "HSE06": [75.8, 77.7, 97.2]}}, {"nucleus": "¹¹⁵In of atom 39", "neighbours": "O at 2.05, 2.06, 2.11, 2.14 and 2.60 Å; nearest metal Ga at 3.09 Å", "from_the_defect_Å": 2.29, "in_the_perfect_film": "O at 2.08, 2.12, 2.16, 2.18, 2.24 and 2.61 Å; nearest metal Ga at 2.95 Å", "moved_from_there_Å": 0.14, "spin_in_s,_p_and_d": {"r²SCAN": "0.002 0.000 0.003", "LAK": "0.001 -0.001 0.003", "HSE06": "0.003 0.001 0.003"}, "isotropic_coupling_MHz": {"r²SCAN": 69.7, "LAK": 25.8, "HSE06": 80.3}, "principal_values_MHz": {"r²SCAN": [64.6, 65.4, 79.2], "LAK": [19.7, 21.8, 36.0], "HSE06": [74.0, 75.1, 91.8]}}, {"nucleus": "¹¹⁵In of atom 28", "neighbours": "O at 2.10, 2.10, 2.12, 2.22 and 2.26 Å; nearest metal Zn at 3.04 Å", "from_the_defect_Å": 5.07, "in_the_perfect_film": "O at 2.10, 2.11, 2.12, 2.22 and 2.26 Å; nearest metal Zn at 3.04 Å", "moved_from_there_Å": 0.03, "spin_in_s,_p_and_d": {"r²SCAN": "0.002 0.000 0.000", "LAK": "0.001 0.000 0.000", "HSE06": "0.002 0.000 0.000"}, "isotropic_coupling_MHz": {"r²SCAN": 52.3, "LAK": 38.5, "HSE06": 44.2}, "principal_values_MHz": {"r²SCAN": [51.7, 51.8, 53.4], "LAK": [37.9, 37.9, 39.6], "HSE06": [43.6, 43.7, 45.3]}}], "ESR_pattern's_standard_deviation_mT": {"whole": {"r²SCAN": 100.6, "LAK": 106.2, "HSE06": 102.1}, "without_the_nucleus_that_adds_most": {"r²SCAN": 15.3, "LAK": 9.1, "HSE06": 15.0}}, "run_times": ["r²SCAN single point with spin, and hyperfine couplings, in VASP (168 atoms): 1,520 s on 16 vCPUs (Intel Xeon).", "LAK single point with spin, and hyperfine couplings, in VASP (168 atoms): 1,924 s on 16 vCPUs (AMD EPYC).", "HSE06 single point with spin, and hyperfine couplings, in VASP (168 atoms): 3,033 s on 32 vCPUs (AMD EPYC)."]}